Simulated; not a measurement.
{"formula": "RbKIn2Cl8", "space_group": "I-4", "property": "band gap", "method": {"name": "HSE06, without phonons or spin–orbit coupling, but for the values that name the coupling", "program": "dft"}, "values": {"band_gap_eV": 5.05, "gap_type": "direct", "valence_top_at": "Γ", "conduction_bottom_at": "Γ", "least_direct_gap_eV": 5.05, "band_gap_with_spin_orbit_eV": 5.03}, "structure": {"cell": {"a": 6.912, "c": 15.11}, "sites": [["Rb", "2a", 0, 0, 0], ["K", "2c", 0, 0.5, 0.25], ["In", "2b", 0, 0, 0.5], ["In", "2d", 0, 0.5, 0.75], ["Cl", "8g", 0.1571, 0.24, 0.4123], ["Cl", "8g", 0.1659, 0.7393, 0.8346]], "relaxed_in": "r²SCAN+rVV10", "starting_structure": "a calculated one from the Alexandria database"}, "ground_state": {"method": "r²SCAN+rVV10", "program": "dft", "energy_above_hull_meV_per_atom": 29, "band_gap_eV": 4.17, "magnetic_order": "none"}, "notes_on_the_results": {"notes": ["The gap with spin–orbit coupling is HSE06's, less the 0.02 eV that the coupling takes from the gap in r²SCAN on this structure."], "on_the_method": {"known_error": "In our tests on ten ionic halides to which it gave 4 to 6 eV, HSE06 was 1.1 to 2.6 eV narrower than the measured band gap."}}, "run_times": {"this_property": ["HSE06 single point with band energies (12 atoms, 16 k-points, bands at 2 k-points): 17 s on 16 vCPUs (AMD EPYC).", "r²SCAN single point, 2 runs (12 atoms): 11 s (32 k-points) and 21 s (128 k-points) on 4 vCPUs (Intel Xeon).", "r²SCAN single point with band energies, 2 runs (12 atoms, 32 k-points): 8 s (bands at 4 k-points) and 16 s (bands at 34 k-points) on 4 vCPUs.", "r²SCAN+SOC single point with band energies (12 atoms, 32 k-points, with a search for the band edges over many further k-points): 34 s on 16 vCPUs (AMD EPYC).", "Together these used 17 vCPU-minutes.", "Of these, the runs added for a study of the band edges with spin–orbit coupling (methods run: r²SCAN, r²SCAN+SOC) used 13 vCPU-minutes.", "A calculation may also rest on runs that weren't added for it."]}}